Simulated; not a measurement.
{"formula": "Ba3Cr2MoO9", "space_group": "P6_3/mmc", "property": "band gap and magnetic moments under pressure", "method": {"name": "r²SCAN+U (U = 1 eV on Cr and 2.7 eV on Mo), from cells of slightly less and more volume with the shape and atoms relaxed, at 0 K", "program": "dft", "known_error": "In our tests of r²SCAN on nine mostly stiff crystals without moments, the gap's dE/d ln V was on average 1.0 eV from the measured one and its dE/dP 7 meV per GPa, though a soft crystal's error per GPa can be many times that, and those tests say nothing of a magnet's slopes."}, "notes": ["The remaining notes are on the crystal's structure and ground state.", "In our tests on oxides, the gap in r²SCAN with a U missed measured ones by 0.5 eV on average, and was about as often too wide as too narrow.", "r²SCAN+U can choose the wrong magnetic order, or give one to a crystal that really has none."], "structure": {"cell": {"a": 5.702, "c": 13.992}, "sites": [["Ba", "2b", 0, 0, 0.25], ["Ba", "4f", "1/3", "2/3", 0.1007], ["Cr", "4f", "1/3", "2/3", 0.6597], ["Mo", "2a", 0, 0, 0], ["O", "6h", 0.5162, 0.0324, 0.25], ["O", "12k", 0.1608, 0.3216, 0.5783]], "relaxed_in": "r²SCAN+U (U = 1 eV on Cr and 2.7 eV on Mo)", "starting_structure": "a calculated one from the Materials Project"}, "values": {"gap_slope_with_pressure_meV_per_GPa": -17.6, "gap_slope_with_log_volume_eV": 2.46, "least_direct_gap_slope_with_log_volume_eV": 2.25, "log_moment_slope_with_log_volume": 0.28, "hydrostatic_bulk_modulus_GPa": 140}, "ground_state": {"method": "r²SCAN+U", "program": "dft", "energy_above_hull_meV_per_atom": 0, "band_gap_eV": 1.56, "magnetic_order": "antiferromagnetic"}, "notes_on_the_results": {"notes": ["With 2% less and more volume (steps of 0.02 in ln V), and the shape and atoms relaxed, in the same magnetic order, the pressure changes by +2.93 and −2.65 GPa, which is a bulk modulus of 140 GPa. Each 1% of volume changes a by 0.35% and c by 0.31%.", "The r²SCAN+U gap changes by −48 meV when squeezed and by +50 meV when stretched, so dE/d ln V is 2.46 eV and dE/dP is −17.6 meV per GPa.", "The least direct gap changes by −47 meV when squeezed and by +43 meV when stretched, so its dE/d ln V is 2.25 eV and its dE/dP is −16.1 meV per GPa.", "The integral of the spin density's size, which is 0.41 μB per atom, changes by −0.58% when squeezed and by +0.55% when stretched, so d ln m/d ln V is 0.28."]}, "run_times": {"this_property": ["r²SCAN+U relaxation in a fixed cell, 6 runs (60 atoms, 48 k-points, spin-polarised): from 30 s (1 step) to 1.8 min (5 steps) on 16 vCPUs (AMD EPYC), summing to 7.2 min.", "r²SCAN+U single point with band energies, 3 runs (60 atoms, 48 k-points, spin-polarised): from 80 s (bands at 37 k-points) to 2.4 min (bands at 69 k-points) on 16 vCPUs (AMD EPYC), summing to 5.9 min.", "Together these used 3.5 vCPU-hours."]}}